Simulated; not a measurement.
{"formula": "C5H5BBrF4N", "space_group": "C2/c", "property": "effective masses", "method": {"name": "r²SCAN+rVV10 without spin–orbit coupling or phonons, as the bare bands' conductivity masses, averaged over each edge's carriers at 300 K", "program": "The DFT code and BoltzTraP2 26.3.1"}, "notes": ["A carrier's mass is the harmonic mean over directions.", "The distance to the next band is the least at one k-point, among the states within 0.1 eV of the edge.", "Values are capped at 50 mₑ. A heavier mass is only rough, and the interpolation's noise can make it far too light.", "Coordinates of k are in the reciprocal axes of the conventional cell.", "The remaining notes are on the crystal's structure and ground state.", "In a crystal of molecules, the gap in r²SCAN+rVV10 was typically 35 to 45% narrower than by G₀W₀ in our tests."], "structure": {"cell": {"a": 5.141, "b": 22.645, "c": 7.176, "beta": 110.1}, "sites": [["C", "4e", 0, 0.1875, 0.25], ["C", "8f", 0.1316, 0.0964, 0.1446], ["C", "8f", 0.1347, 0.1572, 0.141], ["H", "4e", 0, 0.0232, 0.25], ["H", "8f", 0.2309, 0.0695, 0.0646], ["H", "8f", 0.2402, 0.1795, 0.0544], ["B", "4e", 0, 0.4311, 0.25], ["N", "4e", 0, 0.0683, 0.25], ["Br", "4e", 0, 0.2705, 0.25], ["F", "8f", 0.0008, 0.3954, 0.4091], ["F", "8f", 0.2372, 0.4672, 0.3081]], "relaxed_in": "r²SCAN+rVV10", "starting_structure": "a measured one from the Crystallography Open Database"}, "values": {"electron_mass_mₑ": 3.6, "electron_masses_by_direction_mₑ": {"at 6° from a": 1.4, "at 6° from the normal to the ab plane": 12, "along b": "over 50"}, "electron_density_of_states_mass_mₑ": 5.6, "effective_density_of_conduction_states_at_300_K_per_cm3": 3.3e+20, "conduction_bottom_at": "zone-boundary point k = (0.5, 0.5, −0.5)", "distance_to_the_next_conduction_band_eV": 0.0, "hole_mass_mₑ": 3.8, "hole_masses_by_direction_mₑ": {"at 18° from the normal to the ab plane": 1.4, "at 18° from a": 16, "along b": "over 50"}, "hole_density_of_states_mass_mₑ": 6.1, "effective_density_of_valence_states_at_300_K_per_cm3": 3.8e+20, "valence_top_at": "Γ", "distance_to_the_next_valence_band_eV": 0.13}, "ground_state": {"method": "r²SCAN+rVV10", "program": "dft", "energy_above_hull_meV_per_atom": 174, "magnetic_order": "none"}, "notes_on_the_results": {"notes": ["Electrons, whose edge lies at the zone-boundary point k = (0.5, 0.5, −0.5): 1.35 mₑ at 6° from a, 12.4 at 6° from the normal to the ab plane and 200 along b, with a harmonic mean of 3.63. Their density-of-states mass, with all bands and valleys, is 5.63 mₑ. At the edge's own wavevector, the next band lies 0.13 eV higher. Among the states within 0.1 eV of the edge, that vertical distance falls to zero.", "Holes, whose edge lies at Γ: 1.36 mₑ at 18° from the normal to the ab plane, 16.2 at 18° from a and 3000 along b, with a harmonic mean of 3.77. Their density-of-states mass, with all bands and valleys, is 6.12 mₑ. At the edge's own wavevector, the next band lies 0.23 eV lower. Among the states within 0.1 eV of the edge, that vertical distance falls to about 0.13 eV.", "The remaining notes are on the crystal's structure and ground state.", "Its volume ends 7% smaller than in the measured structure from which it began. The calculation leaves out thermal and zero-point expansion."], "on_the_method": {"known_error": "We have no test on crystals of molecules or on bands as narrow as its electrons' and holes', whose masses depend strongly on the functional, and whose real carriers often hop as small polarons."}}, "run_times": {"this_property": ["r²SCAN+rVV10 single point with band energies, 6 runs (34 atoms, 30 k-points): from 5 s (bands at 1 k-point) to 18 s (bands at 320 k-points) on 16 vCPUs (AMD EPYC), summing to 74 s.", "BoltzTraP2, band interpolation and Boltzmann transport (34 atoms, 6 bands, 525 irreducible k-points): 5 s on 4 vCPUs (AMD EPYC).", "Together these used 20 vCPU-minutes."]}}